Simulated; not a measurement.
{"formula": "CsCuMnBr6", "space_group": "P1", "property": "refractive index and optical absorption", "method": {"name": "r²SCAN+U+rVV10 by independent particles, moved to HSE06's gap, without excitons, local fields, phonons or spin–orbit coupling", "program": "dft", "known_error": "We have no test on magnets, and in our tests on 54 other crystals with direct gaps over 1.2 eV, it missed the refractive index measured below the gap by 3% on average."}, "notes": ["HSE06 can hold up moments and open a false gap in a compound that is really a metal, as many with one d electron or a mixed valence are.", "The onsets share the error of HSE06's gap. In our tests on 44 magnetic insulators of 3d metals, HSE06 missed the measured gap, mostly an edge of absorption, by 0.7 eV on average, and was usually too wide.", "The remaining notes are on the crystal's structure and ground state.", "r²SCAN binds monovalent Cu in halides too weakly against divalent Cu and the metal, by 0.3 to 0.5 eV for each Cu atom in our tests against measurement. So it makes the real CuCl, CuBr and CuI unstable, and halides with less Cu too stable.", "r²SCAN+U+rVV10 can choose the wrong magnetic order, or give one to a crystal that really has none."], "caution": "Some of these results are doubtful; see the notes after them.", "values": {"refractive_index_at_long_wavelengths": 2.33, "electronic_permittivity": 5.43, "refractive_index_at_589_nm": 2.48, "refractive_index_at_589_nm_by_polarisation": {"at 20° from b": 2.06, "at 50° from c": 2.75, "at 44° from c": 2.66}, "birefringence_at_long_wavelengths": 0.179, "birefringence_at_589_nm": 0.689, "abbe_number": null, "onset_of_direct_absorption_at_1_per_μm_eV": 1.36, "onset_above_band_gap_eV": 0.08, "onset_of_direct_absorption_at_10_per_μm_eV": 1.49, "direct_absorption_at_589_nm_per_μm": 21, "efficiency_of_an_ideal_solar_cell_0.5_μm_thick_by_direct_absorption_percent": 31.0}, "structure": {"cell": {"a": 6.41, "b": 6.712, "c": 6.644, "alpha": 93.96, "beta": 102.14, "gamma": 103.99}, "sites": [["Cs", "1a", 0, 0, 0], ["Cu", "1a", 0.8694, 0.4314, 0.2782], ["Mn", "1a", 0.4617, 0.5363, 0.5449], ["Br", "1a", 0.208, 0.5807, 0.1783], ["Br", "1a", 0.5455, 0.223, 0.3771], ["Br", "1a", 0.4151, 0.8345, 0.7419], ["Br", "1a", 0.6593, 0.4038, -0.0789], ["Br", "1a", 0.8001, 0.7553, 0.4686], ["Br", "1a", 1.1013, 0.312, 0.577]], "relaxed_in": "r²SCAN+U+rVV10 (U = 1.7 eV on Mn)", "starting_structure": "a calculated one from the Alexandria database"}, "ground_state": {"method": "r²SCAN+U+rVV10", "program": "dft", "energy_above_hull_meV_per_atom": 77, "magnetic_order": "antiferromagnetic", "kind_of_order_is_decided_in_this_method": false}, "notes_on_the_results": {"notes": ["Every transition is moved up by 0.92 eV, which makes the least direct gap 1.36 eV, as in HSE06. The band gap in HSE06 is 1.28 eV, and without phonons nothing is absorbed between the two.", "The transition across r²SCAN+U+rVV10's least direct gap is weak: its Kane energy 2|p|²/m is 0.01 eV, as a mean over polarisations. No transition at that point up to 3.0 eV higher has a mean Kane energy of 1 eV.", "Up to 8 eV, the mean ε₂, smoothed by 0.1 eV, has peaks of 4.6 at 2.1 eV, 2.6 at 3.3 eV and 2.6 at 4.6 eV.", "Light of 589 nm lies above the direct gap, so the index there is the real part of a complex one, which we haven't tested and which can change fast with the wavelength. The mean index doesn't rise from 656 nm to 486, where it is 2.74 and 1.89, so it has no Abbe number.", "Sunlight (AM1.5G) offers 36.3 mA/cm² above the band gap of 1.28 eV, of which a film 500 nm thick on a mirror, with no reflection at its front, absorbs 34.3 by direct transitions. With only the radiative loss of a perfect absorber with that gap, a film's efficiency would be 31.0%. That is as uncertain as the absorption near the edge.", "The shift exceeds the gap that it corrects, so the strength of the absorption near the edge is uncertain. Where that absorption is strong, the index is uncertain too, even at long wavelengths. In a magnet one shift for all transitions is crude, and those within an ion's own shell, which colour many such crystals, are missing.", "The remaining notes are on the crystal's structure and ground state.", "The crystal's relaxation moved far from the starting structure.", "The magnetic order is undecided, since the lowest states are too close to rank with confidence.", "The gap depends on the order: in r²SCAN+U+rVV10 and on the same k-points, another state, with a net moment of 3.0 μB per formula unit, has a gap that is 0.14 eV narrower.", "The crystal has moments on Cu, which has no U, and in our tests on such compounds the gap in r²SCAN+U+rVV10 was typically a third of HSE06's."]}, "run_times": {"this_property": ["HSE06 single point with band energies (18 atoms, 18 k-points, bands at 9 k-points, spin-polarised): 2.1 min on 32 vCPUs (Intel Xeon).", "r²SCAN+U+rVV10 single point with independent-particle optics (18 atoms, 72 k-points, 190 bands, k·p interpolation between the k-points, spin-polarised): 3.5 min on 16 vCPUs (Intel Xeon).", "r²SCAN+U+rVV10 single point with independent-particle optics (18 atoms, 72 k-points, 1 k-point for the optics, 34 empty bands, spin-polarised): 1.8 min on 16 vCPUs (Intel Xeon).", "Together these used 2.5 vCPU-hours."]}}